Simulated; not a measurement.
{"material": "amorphous Sc₀.₅Zr₀.₅O₁.₅N₀.₁₇ on GaN", "family": "amorphous insulators on GaN and silicon carbide", "design": {"channel": "GaN", "host": "Sc", "guest": "Zr", "share": 0.5, "nitrogen": 0.1}, "what": "one periodic stack of amorphous Sc₀.₅Zr₀.₅O₁.₅N₀.₁₇ and GaN(0001), with two interfaces", "formula": "Ga120Sc20Zr20H18N128O67", "method": "Quenched from the melt with the learned potential PET-MAD, and partly relaxed in r²SCAN with the channel's inner planes held. The barriers use this stack's line-up, HSE06 edges for the channel, and dielectric-dependent PBE0 edges for the vibrating glass. The channel is two mirrored halves, whose backs are capped with hydrogen and face each other across a gap.", "check_against_measurements": {"summary": "Barriers for holes were compared with 18 photoemission values from three groups, mostly of simple oxides on GaN. A change of insulator within one group's values was 0.63 eV off, against 1.03 eV for predicting no change, but among the metal oxides alone it was hardly better than predicting no change. Barriers for electrons failed the same check (1.6 eV off, no better than no change), and oxynitrides, the interface's own dipole and the other properties are unchecked.", "properties": {"barrier for holes": {"bar": "missed, with an error in a change of 0.63 eV, where 0.5 was allowed and predicting no change gives 1.03", "least_change_taken_as_resolved": "0.65 eV"}}, "failed": {"barrier for electrons": "an error in a change of 1.63 eV, against a bar of 0.50 and 1.60 for predicting no change"}}, "known_limit": "Against 12 measured cases on GaN and SiC, ten of this method's conduction edges were within about 0.8 eV, as often high as low. MgO's was about 3 eV too low, and that of an oxide of Al and Ti 1.5 eV too high. So a change in the barrier for electrons between insulators was no better than predicting none.", "caveats": ["By our own rule, a cell is partly crystallised if its cations' strongest Bragg peak is over half a perfect crystal's. Glassy ones have 0.15 to 0.4 of it, and some lie between.", "The hybrid's gaps of these glasses can miss those of real films by about 2 eV either way. Silica's is 9.9 eV against a measured 8.9 (Afanas'ev and Stesmans, 2000), and MgO's barriers on GaN are 2.3 eV for holes and 0.1 for electrons, against a measured 1.2 and 2.8 (Supardan and colleagues, 2019)."], "against_photoemission": "This very pair wasn't compared. In the check's ZrO₂ on GaN, the insulator's conduction edge over the channel's valence edge is 0.32 eV below one group's measured value, and the barrier for holes is 0.75 eV above one group's measured value. Nitrogen moves the valence edge, and this design may miss by another amount.", "quench_ps": 13.8, "partly_crystallised": false, "strongest_bragg_peak_of_the_cations": 0.303, "barriers_ev": {"electrons": 2.06, "holes": -0.409}, "r2scan_gap_at_one_k_point_ev": 0.968, "largest_force_left_ev_angstrom": 0.095, "structure_from_learned_potential": {"lattice_angstrom": [[9.567, 5.524, 0.0], [-9.567, 5.524, 0.0], [0.0, 0.0, 47.02]], "sites_fractional": [["Ga", 0.0009, 0.5058, 0.5962], ["Ga", 0.1686, 0.84, 0.5985], ["Ga", 0.0022, 0.0056, 0.5968], ["Ga", 0.1756, 0.3447, 0.5977], ["Ga", 0.3357, 0.6714, 0.5883], ["Ga", 0.3359, 0.17, 0.5967], ["Ga", 0.5079, 0.504, 0.5977], ["Ga", 0.6727, 0.8372, 0.5948], ["Ga", 0.5014, 0.0057, 0.5953], ["Ga", 0.6673, 0.3352, 0.5966], ["Ga", 0.8367, 0.6694, 0.5972], ["Ga", 0.8319, 0.1656, 0.5966], ["N", 0.1687, 0.6728, 0.5831], ["N", 0.333, 0.0011, 0.5827], ["N", 0.1699, 0.1748, 0.5841], ["N", 0.3417, 0.5065, 0.5826], ["N", 0.5038, 0.8382, 0.5825], ["N", 0.5007, 0.3366, 0.5829], ["N", 0.671, 0.6691, 0.5829], ["N", 0.8375, 0.0047, 0.5819], ["N", 0.6693, 0.1708, 0.5823], ["N", 0.8339, 0.5029, 0.583], ["N", 0.0017, 0.8365, 0.5834], ["N", 0.0031, 0.3372, 0.5843], ["Ga", 0.1648, 0.6678, 0.5406], ["Ga", 0.3327, 0.9999, 0.5414], ["Ga", 0.1671, 0.1675, 0.542], ["Ga", 0.3343, 0.4983, 0.5405], ["Ga", 0.5026, 0.836, 0.5402], ["Ga", 0.4999, 0.3333, 0.5415], ["Ga", 0.6674, 0.6663, 0.5414], ["Ga", 0.835, 0.0015, 0.5409], ["Ga", 0.6677, 0.168, 0.5412], ["Ga", 0.8327, 0.5002, 0.5415], ["Ga", 0.9998, 0.8336, 0.5418], ["Ga", 0.0002, 0.3334, 0.5421], ["N", 0.0, 0.5, 0.5279], ["N", 0.1667, 0.8333, 0.5279], ["N", 0.0, 0.0, 0.5279], ["N", 0.1667, 0.3333, 0.5279], ["N", 0.3333, 0.6667, 0.5279], ["N", 0.3333, 0.1667, 0.5279], ["N", 0.5, 0.5, 0.5279], ["N", 0.6667, 0.8333, 0.5279], ["N", 0.5, 0.0, 0.5279], ["N", 0.6667, 0.3333, 0.5279], ["N", 0.8333, 0.6667, 0.5279], ["N", 0.8333, 0.1667, 0.5279], ["Ga", 0.0, 0.5, 0.4862], ["Ga", 0.1667, 0.8333, 0.4862], ["Ga", 0.0, 0.0, 0.4862], ["Ga", 0.1667, 0.3333, 0.4862], ["Ga", 0.3333, 0.6667, 0.4862], ["Ga", 0.3333, 0.1667, 0.4862], ["Ga", 0.5, 0.5, 0.4862], ["Ga", 0.6667, 0.8333, 0.4862], ["Ga", 0.5, 0.0, 0.4862], ["Ga", 0.6667, 0.3333, 0.4862], ["Ga", 0.8333, 0.6667, 0.4862], ["Ga", 0.8333, 0.1667, 0.4862], ["N", 0.1667, 0.6667, 0.4726], ["N", 0.3333, 1.0, 0.4726], ["N", 0.1667, 0.1667, 0.4726], ["N", 0.3333, 0.5, 0.4726], ["N", 0.5, 0.8333, 0.4726], ["N", 0.5, 0.3333, 0.4726], ["N", 0.6667, 0.6667, 0.4726], ["N", 0.8333, 1.0, 0.4726], ["N", 0.6667, 0.1667, 0.4726], ["N", 0.8333, 0.5, 0.4726], ["N", 0.0, 0.8333, 0.4726], ["N", 1.0, 0.3333, 0.4726], ["Ga", 0.1667, 0.6667, 0.431], ["Ga", 0.3333, 1.0, 0.431], ["Ga", 0.1667, 0.1667, 0.431], ["Ga", 0.3333, 0.5, 0.431], ["Ga", 0.5, 0.8333, 0.431], ["Ga", 0.5, 0.3333, 0.431], ["Ga", 0.6667, 0.6667, 0.431], ["Ga", 0.8333, 1.0, 0.431], ["Ga", 0.6667, 0.1667, 0.431], ["Ga", 0.8333, 0.5, 0.431], ["Ga", 0.0, 0.8333, 0.431], ["Ga", 1.0, 0.3333, 0.431], ["N", 0.0, 0.5, 0.4174], ["N", 0.1667, 0.8333, 0.4174], ["N", 0.0, 0.0, 0.4174], ["N", 0.1667, 0.3333, 0.4174], ["N", 0.3333, 0.6667, 0.4174], ["N", 0.3333, 0.1667, 0.4174], ["N", 0.5, 0.5, 0.4174], ["N", 0.6667, 0.8333, 0.4174], ["N", 0.5, 0.0, 0.4174], ["N", 0.6667, 0.3333, 0.4174], ["N", 0.8333, 0.6667, 0.4174], ["N", 0.8333, 0.1667, 0.4174], ["Ga", 0.0, 0.5, 0.3758], ["Ga", 0.1667, 0.8333, 0.3758], ["Ga", 0.0, 0.0, 0.3758], ["Ga", 0.1667, 0.3333, 0.3758], ["Ga", 0.3333, 0.6667, 0.3758], ["Ga", 0.3333, 0.1667, 0.3758], ["Ga", 0.5, 0.5, 0.3758], ["Ga", 0.6667, 0.8333, 0.3758], ["Ga", 0.5, 0.0, 0.3758], ["Ga", 0.6667, 0.3333, 0.3758], ["Ga", 0.8333, 0.6667, 0.3758], ["Ga", 0.8333, 0.1667, 0.3758], ["N", 0.1667, 0.6667, 0.3622], ["N", 0.3333, 1.0, 0.3622], ["N", 0.1667, 0.1667, 0.3622], ["N", 0.3333, 0.5, 0.3622], ["N", 0.5, 0.8333, 0.3622], ["N", 0.5, 0.3333, 0.3622], ["N", 0.6667, 0.6667, 0.3622], ["N", 0.8333, 1.0, 0.3622], ["N", 0.6667, 0.1667, 0.3622], ["N", 0.8333, 0.5, 0.3622], ["N", 0.0, 0.8333, 0.3622], ["N", 1.0, 0.3333, 0.3622], ["H", 0.3333, 1.0, 0.3405], ["H", 0.1667, 0.1667, 0.3405], ["H", 0.3333, 0.5, 0.3405], ["H", 0.5, 0.8333, 0.3405], ["H", 0.6667, 0.6667, 0.3405], ["H", 0.6667, 0.1667, 0.3405], ["H", 0.8333, 0.5, 0.3405], ["H", 0.0, 0.8333, 0.3405], ["H", 1.0, 0.3333, 0.3405], ["Ga", 0.9996, 0.4981, 0.9996], ["Ga", 0.1712, 0.8294, 0.9982], ["Ga", 0.0013, 0.9959, 0.0065], ["Ga", 0.1652, 0.3318, 0.9989], ["Ga", 0.3309, 0.6587, 0.0003], ["Ga", 0.3338, 0.1609, 0.9996], ["Ga", 0.4972, 0.4909, 0.9991], ["Ga", 0.6626, 0.8275, 0.0069], ["Ga", 0.5001, 0.9987, 0.9996], ["Ga", 0.665, 0.3287, 0.0008], ["Ga", 0.8335, 0.6625, 0.9987], ["Ga", 0.8359, 0.1688, 0.998], ["N", 0.1663, 0.6617, 0.0137], ["N", 0.3338, 0.9965, 0.0139], ["N", 0.1664, 0.1651, 0.013], ["N", 0.3333, 0.4941, 0.0137], ["N", 0.4973, 0.8295, 0.0141], ["N", 0.4989, 0.3286, 0.0142], ["N", 0.6645, 0.6611, 0.013], ["N", 0.8324, 0.9973, 0.0125], ["N", 0.6684, 0.1628, 0.0134], ["N", 0.8323, 0.4967, 0.0138], ["N", 0.0021, 0.8294, 0.0129], ["N", 0.9997, 0.3305, 0.0136], ["Ga", 0.1662, 0.6658, 0.055], ["Ga", 0.3333, 0.9996, 0.055], ["Ga", 0.1691, 0.169, 0.0556], ["Ga", 0.3335, 0.4993, 0.055], ["Ga", 0.4974, 0.833, 0.056], ["Ga", 0.5001, 0.3327, 0.0553], ["Ga", 0.6662, 0.6635, 0.0557], ["Ga", 0.8334, 0.0018, 0.0564], ["Ga", 0.6668, 0.1664, 0.0549], ["Ga", 0.8334, 0.4989, 0.0551], ["Ga", 0.0008, 0.8308, 0.0555], ["Ga", 0.0003, 0.3337, 0.0549], ["N", 0.0, 0.5, 0.0688], ["N", 0.1667, 0.8333, 0.0688], ["N", 0.0, 0.0, 0.0688], ["N", 0.1667, 0.3333, 0.0688], ["N", 0.3333, 0.6667, 0.0688], ["N", 0.3333, 0.1667, 0.0688], ["N", 0.5, 0.5, 0.0688], ["N", 0.6667, 0.8333, 0.0688], ["N", 0.5, 0.0, 0.0688], ["N", 0.6667, 0.3333, 0.0688], ["N", 0.8333, 0.6667, 0.0688], ["N", 0.8333, 0.1667, 0.0688], ["Ga", 0.0, 0.5, 0.1105], ["Ga", 0.1667, 0.8333, 0.1105], ["Ga", 0.0, 0.0, 0.1105], ["Ga", 0.1667, 0.3333, 0.1105], ["Ga", 0.3333, 0.6667, 0.1105], ["Ga", 0.3333, 0.1667, 0.1105], ["Ga", 0.5, 0.5, 0.1105], ["Ga", 0.6667, 0.8333, 0.1105], ["Ga", 0.5, 0.0, 0.1105], ["Ga", 0.6667, 0.3333, 0.1105], ["Ga", 0.8333, 0.6667, 0.1105], ["Ga", 0.8333, 0.1667, 0.1105], ["N", 0.1667, 0.6667, 0.1241], ["N", 0.3333, 1.0, 0.1241], ["N", 0.1667, 0.1667, 0.1241], ["N", 0.3333, 0.5, 0.1241], ["N", 0.5, 0.8333, 0.1241], ["N", 0.5, 0.3333, 0.1241], ["N", 0.6667, 0.6667, 0.1241], ["N", 0.8333, 1.0, 0.1241], ["N", 0.6667, 0.1667, 0.1241], ["N", 0.8333, 0.5, 0.1241], ["N", 0.0, 0.8333, 0.1241], ["N", 1.0, 0.3333, 0.1241], ["Ga", 0.1667, 0.6667, 0.1657], ["Ga", 0.3333, 1.0, 0.1657], ["Ga", 0.1667, 0.1667, 0.1657], ["Ga", 0.3333, 0.5, 0.1657], ["Ga", 0.5, 0.8333, 0.1657], ["Ga", 0.5, 0.3333, 0.1657], ["Ga", 0.6667, 0.6667, 0.1657], ["Ga", 0.8333, 1.0, 0.1657], ["Ga", 0.6667, 0.1667, 0.1657], ["Ga", 0.8333, 0.5, 0.1657], ["Ga", 0.0, 0.8333, 0.1657], ["Ga", 1.0, 0.3333, 0.1657], ["N", 0.0, 0.5, 0.1793], ["N", 0.1667, 0.8333, 0.1793], ["N", 0.0, 0.0, 0.1793], ["N", 0.1667, 0.3333, 0.1793], ["N", 0.3333, 0.6667, 0.1793], ["N", 0.3333, 0.1667, 0.1793], ["N", 0.5, 0.5, 0.1793], ["N", 0.6667, 0.8333, 0.1793], ["N", 0.5, 0.0, 0.1793], ["N", 0.6667, 0.3333, 0.1793], ["N", 0.8333, 0.6667, 0.1793], ["N", 0.8333, 0.1667, 0.1793], ["Ga", 0.0, 0.5, 0.2209], ["Ga", 0.1667, 0.8333, 0.2209], ["Ga", 0.0, 0.0, 0.2209], ["Ga", 0.1667, 0.3333, 0.2209], ["Ga", 0.3333, 0.6667, 0.2209], ["Ga", 0.3333, 0.1667, 0.2209], ["Ga", 0.5, 0.5, 0.2209], ["Ga", 0.6667, 0.8333, 0.2209], ["Ga", 0.5, 0.0, 0.2209], ["Ga", 0.6667, 0.3333, 0.2209], ["Ga", 0.8333, 0.6667, 0.2209], ["Ga", 0.8333, 0.1667, 0.2209], ["N", 0.1667, 0.6667, 0.2346], ["N", 0.3333, 1.0, 0.2346], ["N", 0.1667, 0.1667, 0.2346], ["N", 0.3333, 0.5, 0.2346], ["N", 0.5, 0.8333, 0.2346], ["N", 0.5, 0.3333, 0.2346], ["N", 0.6667, 0.6667, 0.2346], ["N", 0.8333, 1.0, 0.2346], ["N", 0.6667, 0.1667, 0.2346], ["N", 0.8333, 0.5, 0.2346], ["N", 0.0, 0.8333, 0.2346], ["N", 1.0, 0.3333, 0.2346], ["H", 0.3333, 1.0, 0.2562], ["H", 0.1667, 0.1667, 0.2562], ["H", 0.3333, 0.5, 0.2562], ["H", 0.5, 0.8333, 0.2562], ["H", 0.6667, 0.6667, 0.2562], ["H", 0.6667, 0.1667, 0.2562], ["H", 0.8333, 0.5, 0.2562], ["H", 0.0, 0.8333, 0.2562], ["H", 1.0, 0.3333, 0.2562], ["O", 0.5455, 0.5095, 0.8014], ["Zr", 0.3135, 0.6375, 0.8774], ["Sc", 0.9964, 0.3412, 0.6496], ["O", 0.5927, 0.1214, 0.8572], ["Zr", 0.5462, 0.6712, 0.828], ["O", 0.7003, 0.7895, 0.7967], ["O", 0.848, 0.1765, 0.959], ["O", 0.8589, 0.4942, 0.6853], ["O", 0.1474, 0.6621, 0.691], ["O", 0.5401, 0.6205, 0.7453], ["O", 0.3789, 0.3572, 0.9065], ["O", 0.4396, 0.7179, 0.7945], ["O", 0.337, 0.0087, 0.6857], ["O", 0.3561, 0.4666, 0.6936], ["O", 0.0254, 0.3264, 0.6899], ["Zr", 0.6675, 0.9137, 0.8702], ["O", 0.7692, 0.9251, 0.6879], ["N", 0.9905, 0.8577, 0.6866], ["Sc", 0.6877, 0.316, 0.8827], ["O", 0.4665, 0.6434, 0.9079], ["O", 0.3316, 0.1447, 0.6352], ["N", 0.4692, 0.8031, 0.8508], ["O", 0.5975, 0.0238, 0.7957], ["Zr", 0.3419, 0.2748, 0.858], ["Sc", 0.0106, 0.6698, 0.6627], ["O", 0.1669, 0.4673, 0.7335], ["N", 0.4746, 0.7882, 0.677], ["Zr", 0.1047, 0.7798, 0.7679], ["Sc", 0.7227, 0.6488, 0.7726], ["Sc", 0.3064, 0.7534, 0.8171], ["O", 0.2247, 0.1685, 0.6908], ["O", 0.4098, 0.5134, 0.8568], ["Sc", 0.8406, 0.4261, 0.772], ["O", 0.6901, 0.8563, 0.6331], ["O", 0.3448, 0.3234, 0.7396], ["Zr", 0.3355, 0.4928, 0.9354], ["O", 0.2005, 0.8239, 0.9609], ["Sc", 0.3271, 0.8326, 0.7042], ["O", 0.8281, 0.6528, 0.9609], ["Zr", 0.6444, 0.978, 0.6603], ["O", 0.6461, 0.987, 0.9072], ["Sc", 0.5736, 0.5608, 0.8871], ["O", 0.3084, 0.0929, 0.8702], ["O", 0.3384, 0.1618, 0.9612], ["Zr", 0.1747, 0.3051, 0.7125], ["Sc", 0.679, 0.4914, 0.6612], ["O", 0.2799, 0.9061, 0.8001], ["Zr", 0.1203, 0.3978, 0.82], ["O", 0.478, 0.4621, 0.9601], ["Zr", 0.6539, 0.2613, 0.7197], ["O", 0.9836, 0.4883, 0.9603], ["O", 0.517, 0.5184, 0.637], ["Zr", 0.6496, 0.4153, 0.8214], ["O", 0.6717, 0.4632, 0.911], ["O", 0.6442, 0.3338, 0.6353], ["O", 0.5188, 0.017, 0.634], ["O", 0.6537, 0.275, 0.7947], ["Sc", 0.6744, 0.1292, 0.9352], ["O", 0.9849, 0.5874, 0.7476], ["O", 0.2508, 0.4296, 0.7876], ["O", 0.8267, 0.3246, 0.9135], ["Zr", 0.1649, 0.0083, 0.6626], ["Sc", 0.3106, 0.6037, 0.7611], ["O", 0.7828, 0.3699, 0.8449], ["Sc", 0.4976, 0.161, 0.6588], ["O", 0.3522, 0.6569, 0.9612], ["O", 0.0034, 0.5151, 0.6352], ["O", 0.8336, 0.1629, 0.636], ["O", 0.6477, 0.631, 0.6903], ["Sc", 0.8147, 0.4953, 0.9412], ["O", 0.8412, 0.3155, 0.7365], ["Zr", 0.4442, 0.095, 0.7869], ["O", 0.9251, 0.3216, 0.8024], ["Sc", 0.0035, 0.3556, 0.936], ["O", 0.1817, 0.6494, 0.7824], ["N", 0.4882, 0.1215, 0.743], ["O", 0.1967, 0.4051, 0.6359], ["O", 0.7358, 0.8935, 0.7404], ["Zr", 0.9242, 0.9198, 0.724], ["Sc", 0.4225, 0.0087, 0.8805], ["Zr", 0.0039, 0.4865, 0.7142], ["O", 0.4271, 0.2477, 0.817], ["O", 0.5165, 0.9867, 0.961], ["Sc", 0.3482, 0.8212, 0.9416], ["O", 0.9241, 0.7993, 0.7566], ["Sc", 0.3519, 0.3245, 0.7847], ["O", 0.3176, 0.8104, 0.899], ["Zr", 0.533, 0.4632, 0.7208], ["O", 0.2816, 0.1211, 0.7724], ["O", 0.0039, 0.9958, 0.636], ["Zr", 0.5852, 0.7658, 0.7106], ["Zr", 0.296, 0.0936, 0.7287], ["O", 0.55, 0.3272, 0.6898], ["O", 0.1612, 0.3484, 0.9599], ["O", 0.8147, 0.5646, 0.7975], ["Zr", 0.7427, 0.1781, 0.8242], ["O", 0.439, 0.7897, 0.7364], ["N", 0.2104, 0.882, 0.7353], ["Zr", 0.478, 0.2939, 0.9354], ["O", 0.0649, 0.1106, 0.7332], ["O", 0.806, 0.0658, 0.8447], ["Sc", 0.3848, 0.5583, 0.6582], ["O", 0.6365, 0.1294, 0.6851], ["O", 0.1792, 0.2681, 0.8375], ["Sc", 0.6087, 0.8732, 0.774], ["O", 0.6563, 0.3218, 0.961], ["N", 0.6707, 0.4412, 0.7445], ["O", 0.5257, 0.1646, 0.9109], ["N", 0.6818, 0.7359, 0.8618], ["O", 0.5648, 0.3945, 0.8615], ["N", 0.1851, 0.5736, 0.8424], ["Sc", 0.8366, 0.836, 0.658], ["O", 0.8324, 0.662, 0.6378], ["O", 0.1786, 0.4796, 0.9096], ["O", 0.1506, 0.8343, 0.6375]]}, "structure_after_r2scan": {"lattice_angstrom": [[9.567, 5.524, 0.0], [-9.567, 5.524, 0.0], [0.0, 0.0, 47.02]], "sites_fractional": [["Ga", 0.9987, 0.5042, 0.5965], ["Ga", 0.1663, 0.8386, 0.5988], ["Ga", 0.0, 0.0037, 0.597], ["Ga", 0.1737, 0.3439, 0.5981], ["Ga", 0.3336, 0.6698, 0.5889], ["Ga", 0.3337, 0.1684, 0.5973], ["Ga", 0.5058, 0.5024, 0.598], ["Ga", 0.6703, 0.8358, 0.5951], ["Ga", 0.4996, 0.0043, 0.5958], ["Ga", 0.6648, 0.3335, 0.5974], ["Ga", 0.8342, 0.6678, 0.5977], ["Ga", 0.8299, 0.164, 0.597], ["N", 0.1667, 0.6714, 0.5831], ["N", 0.3314, 0.0002, 0.5829], ["N", 0.168, 0.1736, 0.5842], ["N", 0.34, 0.5051, 0.5826], ["N", 0.5017, 0.837, 0.5825], ["N", 0.4988, 0.3348, 0.583], ["N", 0.6691, 0.668, 0.5829], ["N", 0.8356, 0.0032, 0.582], ["N", 0.6676, 0.1697, 0.5826], ["N", 0.8314, 0.5013, 0.5832], ["N", 0.9995, 0.835, 0.5834], ["N", 0.0014, 0.3361, 0.5842], ["Ga", 0.1645, 0.6677, 0.541], ["Ga", 0.3325, 0.9999, 0.5418], ["Ga", 0.1669, 0.1674, 0.5424], ["Ga", 0.3344, 0.4984, 0.5409], ["Ga", 0.5022, 0.8358, 0.5406], ["Ga", 0.4998, 0.3332, 0.542], ["Ga", 0.6673, 0.6662, 0.5418], ["Ga", 0.8347, 0.0012, 0.5413], ["Ga", 0.6675, 0.168, 0.5416], ["Ga", 0.8321, 0.5, 0.5419], ["Ga", 0.9995, 0.8333, 0.5421], ["Ga", 1.0, 0.3331, 0.5424], ["N", 0.0, 0.5, 0.5279], ["N", 0.1667, 0.8333, 0.5279], ["N", 0.0, 0.0, 0.5279], ["N", 0.1667, 0.3333, 0.5279], ["N", 0.3333, 0.6667, 0.5279], ["N", 0.3333, 0.1667, 0.5279], ["N", 0.5, 0.5, 0.5279], ["N", 0.6667, 0.8333, 0.5279], ["N", 0.5, 0.0, 0.5279], ["N", 0.6667, 0.3333, 0.5279], ["N", 0.8333, 0.6667, 0.5279], ["N", 0.8333, 0.1667, 0.5279], ["Ga", 0.0, 0.5, 0.4862], ["Ga", 0.1667, 0.8333, 0.4862], ["Ga", 0.0, 0.0, 0.4862], ["Ga", 0.1667, 0.3333, 0.4862], ["Ga", 0.3333, 0.6667, 0.4862], ["Ga", 0.3333, 0.1667, 0.4862], ["Ga", 0.5, 0.5, 0.4862], ["Ga", 0.6667, 0.8333, 0.4862], ["Ga", 0.5, 0.0, 0.4862], ["Ga", 0.6667, 0.3333, 0.4862], ["Ga", 0.8333, 0.6667, 0.4862], ["Ga", 0.8333, 0.1667, 0.4862], ["N", 0.1667, 0.6667, 0.4726], ["N", 0.3333, 1.0, 0.4726], ["N", 0.1667, 0.1667, 0.4726], ["N", 0.3333, 0.5, 0.4726], ["N", 0.5, 0.8333, 0.4726], ["N", 0.5, 0.3333, 0.4726], ["N", 0.6667, 0.6667, 0.4726], ["N", 0.8333, 1.0, 0.4726], ["N", 0.6667, 0.1667, 0.4726], ["N", 0.8333, 0.5, 0.4726], ["N", 0.0, 0.8333, 0.4726], ["N", 1.0, 0.3333, 0.4726], ["Ga", 0.1667, 0.6667, 0.431], ["Ga", 0.3333, 1.0, 0.431], ["Ga", 0.1667, 0.1667, 0.431], ["Ga", 0.3333, 0.5, 0.431], ["Ga", 0.5, 0.8333, 0.431], ["Ga", 0.5, 0.3333, 0.431], ["Ga", 0.6667, 0.6667, 0.431], ["Ga", 0.8333, 1.0, 0.431], ["Ga", 0.6667, 0.1667, 0.431], ["Ga", 0.8333, 0.5, 0.431], ["Ga", 0.0, 0.8333, 0.431], ["Ga", 1.0, 0.3333, 0.431], ["N", 0.0, 0.5, 0.4174], ["N", 0.1667, 0.8333, 0.4174], ["N", 0.0, 0.0, 0.4174], ["N", 0.1667, 0.3333, 0.4174], ["N", 0.3333, 0.6667, 0.4174], ["N", 0.3333, 0.1667, 0.4174], ["N", 0.5, 0.5, 0.4174], ["N", 0.6667, 0.8333, 0.4174], ["N", 0.5, 0.0, 0.4174], ["N", 0.6667, 0.3333, 0.4174], ["N", 0.8333, 0.6667, 0.4174], ["N", 0.8333, 0.1667, 0.4174], ["Ga", 0.0, 0.5, 0.3758], ["Ga", 0.1667, 0.8333, 0.3758], ["Ga", 0.0, 0.0, 0.3758], ["Ga", 0.1667, 0.3333, 0.3758], ["Ga", 0.3333, 0.6667, 0.3758], ["Ga", 0.3333, 0.1667, 0.3758], ["Ga", 0.5, 0.5, 0.3758], ["Ga", 0.6667, 0.8333, 0.3758], ["Ga", 0.5, 0.0, 0.3758], ["Ga", 0.6667, 0.3333, 0.3758], ["Ga", 0.8333, 0.6667, 0.3758], ["Ga", 0.8333, 0.1667, 0.3758], ["N", 0.1667, 0.6667, 0.3622], ["N", 0.3333, 1.0, 0.3622], ["N", 0.1667, 0.1667, 0.3622], ["N", 0.3333, 0.5, 0.3622], ["N", 0.5, 0.8333, 0.3622], ["N", 0.5, 0.3333, 0.3622], ["N", 0.6667, 0.6667, 0.3622], ["N", 0.8333, 1.0, 0.3622], ["N", 0.6667, 0.1667, 0.3622], ["N", 0.8333, 0.5, 0.3622], ["N", 0.0, 0.8333, 0.3622], ["N", 1.0, 0.3333, 0.3622], ["H", 0.3333, 1.0, 0.3405], ["H", 0.1667, 0.1667, 0.3405], ["H", 0.3333, 0.5, 0.3405], ["H", 0.5, 0.8333, 0.3405], ["H", 0.6667, 0.6667, 0.3405], ["H", 0.6667, 0.1667, 0.3405], ["H", 0.8333, 0.5, 0.3405], ["H", 0.0, 0.8333, 0.3405], ["H", 1.0, 0.3333, 0.3405], ["Ga", 0.9983, 0.4989, 0.9994], ["Ga", 0.1725, 0.8307, 0.9977], ["Ga", 0.0015, 0.9973, 0.0059], ["Ga", 0.1637, 0.3332, 0.999], ["Ga", 0.3303, 0.6602, 0.0002], ["Ga", 0.3332, 0.1623, 0.9997], ["Ga", 0.4959, 0.4922, 0.9992], ["Ga", 0.662, 0.8288, 0.0062], ["Ga", 0.4994, 1.0, 0.9999], ["Ga", 0.6644, 0.3305, 0.0006], ["Ga", 0.8331, 0.6634, 0.9984], ["Ga", 0.8345, 0.1699, 0.9979], ["N", 0.1654, 0.6622, 0.0137], ["N", 0.3334, 0.9979, 0.0141], ["N", 0.1658, 0.1666, 0.0132], ["N", 0.3323, 0.4954, 0.0139], ["N", 0.4971, 0.8306, 0.0143], ["N", 0.4985, 0.3299, 0.0144], ["N", 0.6642, 0.6627, 0.0131], ["N", 0.8324, 0.9984, 0.0126], ["N", 0.6681, 0.1646, 0.0136], ["N", 0.8317, 0.498, 0.014], ["N", 0.0025, 0.8307, 0.0127], ["N", 0.9983, 0.3314, 0.0137], ["Ga", 0.166, 0.6657, 0.0547], ["Ga", 0.3332, 0.9996, 0.0549], ["Ga", 0.169, 0.1692, 0.0554], ["Ga", 0.3332, 0.4994, 0.0549], ["Ga", 0.4975, 0.8331, 0.0558], ["Ga", 0.5001, 0.3329, 0.0551], ["Ga", 0.6661, 0.6638, 0.0553], ["Ga", 0.8333, 0.0019, 0.056], ["Ga", 0.6669, 0.1668, 0.0548], ["Ga", 0.8334, 0.4991, 0.0549], ["Ga", 0.0009, 0.8309, 0.0551], ["Ga", 0.0001, 0.334, 0.0547], ["N", 0.0, 0.5, 0.0688], ["N", 0.1667, 0.8333, 0.0688], ["N", 0.0, 0.0, 0.0688], ["N", 0.1667, 0.3333, 0.0688], ["N", 0.3333, 0.6667, 0.0688], ["N", 0.3333, 0.1667, 0.0688], ["N", 0.5, 0.5, 0.0688], ["N", 0.6667, 0.8333, 0.0688], ["N", 0.5, 0.0, 0.0688], ["N", 0.6667, 0.3333, 0.0688], ["N", 0.8333, 0.6667, 0.0688], ["N", 0.8333, 0.1667, 0.0688], ["Ga", 0.0, 0.5, 0.1105], ["Ga", 0.1667, 0.8333, 0.1105], ["Ga", 0.0, 0.0, 0.1105], ["Ga", 0.1667, 0.3333, 0.1105], ["Ga", 0.3333, 0.6667, 0.1105], ["Ga", 0.3333, 0.1667, 0.1105], ["Ga", 0.5, 0.5, 0.1105], ["Ga", 0.6667, 0.8333, 0.1105], ["Ga", 0.5, 0.0, 0.1105], ["Ga", 0.6667, 0.3333, 0.1105], ["Ga", 0.8333, 0.6667, 0.1105], ["Ga", 0.8333, 0.1667, 0.1105], ["N", 0.1667, 0.6667, 0.1241], ["N", 0.3333, 1.0, 0.1241], ["N", 0.1667, 0.1667, 0.1241], ["N", 0.3333, 0.5, 0.1241], ["N", 0.5, 0.8333, 0.1241], ["N", 0.5, 0.3333, 0.1241], ["N", 0.6667, 0.6667, 0.1241], ["N", 0.8333, 1.0, 0.1241], ["N", 0.6667, 0.1667, 0.1241], ["N", 0.8333, 0.5, 0.1241], ["N", 0.0, 0.8333, 0.1241], ["N", 1.0, 0.3333, 0.1241], ["Ga", 0.1667, 0.6667, 0.1657], ["Ga", 0.3333, 1.0, 0.1657], ["Ga", 0.1667, 0.1667, 0.1657], ["Ga", 0.3333, 0.5, 0.1657], ["Ga", 0.5, 0.8333, 0.1657], ["Ga", 0.5, 0.3333, 0.1657], ["Ga", 0.6667, 0.6667, 0.1657], ["Ga", 0.8333, 1.0, 0.1657], ["Ga", 0.6667, 0.1667, 0.1657], ["Ga", 0.8333, 0.5, 0.1657], ["Ga", 0.0, 0.8333, 0.1657], ["Ga", 1.0, 0.3333, 0.1657], ["N", 0.0, 0.5, 0.1793], ["N", 0.1667, 0.8333, 0.1793], ["N", 0.0, 0.0, 0.1793], ["N", 0.1667, 0.3333, 0.1793], ["N", 0.3333, 0.6667, 0.1793], ["N", 0.3333, 0.1667, 0.1793], ["N", 0.5, 0.5, 0.1793], ["N", 0.6667, 0.8333, 0.1793], ["N", 0.5, 0.0, 0.1793], ["N", 0.6667, 0.3333, 0.1793], ["N", 0.8333, 0.6667, 0.1793], ["N", 0.8333, 0.1667, 0.1793], ["Ga", 0.0, 0.5, 0.2209], ["Ga", 0.1667, 0.8333, 0.2209], ["Ga", 0.0, 0.0, 0.2209], ["Ga", 0.1667, 0.3333, 0.2209], ["Ga", 0.3333, 0.6667, 0.2209], ["Ga", 0.3333, 0.1667, 0.2209], ["Ga", 0.5, 0.5, 0.2209], ["Ga", 0.6667, 0.8333, 0.2209], ["Ga", 0.5, 0.0, 0.2209], ["Ga", 0.6667, 0.3333, 0.2209], ["Ga", 0.8333, 0.6667, 0.2209], ["Ga", 0.8333, 0.1667, 0.2209], ["N", 0.1667, 0.6667, 0.2346], ["N", 0.3333, 1.0, 0.2346], ["N", 0.1667, 0.1667, 0.2346], ["N", 0.3333, 0.5, 0.2346], ["N", 0.5, 0.8333, 0.2346], ["N", 0.5, 0.3333, 0.2346], ["N", 0.6667, 0.6667, 0.2346], ["N", 0.8333, 1.0, 0.2346], ["N", 0.6667, 0.1667, 0.2346], ["N", 0.8333, 0.5, 0.2346], ["N", 0.0, 0.8333, 0.2346], ["N", 1.0, 0.3333, 0.2346], ["H", 0.3333, 1.0, 0.2562], ["H", 0.1667, 0.1667, 0.2562], ["H", 0.3333, 0.5, 0.2562], ["H", 0.5, 0.8333, 0.2562], ["H", 0.6667, 0.6667, 0.2562], ["H", 0.6667, 0.1667, 0.2562], ["H", 0.8333, 0.5, 0.2562], ["H", 0.0, 0.8333, 0.2562], ["H", 1.0, 0.3333, 0.2562], ["O", 0.5238, 0.4948, 0.8024], ["Zr", 0.3021, 0.633, 0.8776], ["Sc", 0.9931, 0.3392, 0.65], ["O", 0.5764, 0.1189, 0.8575], ["Zr", 0.5314, 0.6618, 0.8278], ["O", 0.6848, 0.7779, 0.7972], ["O", 0.843, 0.1737, 0.9592], ["O", 0.8506, 0.4937, 0.6849], ["O", 0.1387, 0.6571, 0.6912], ["O", 0.5308, 0.6147, 0.7454], ["O", 0.3728, 0.3587, 0.9083], ["O", 0.4267, 0.7102, 0.7945], ["O", 0.3262, 0.0022, 0.6857], ["O", 0.3438, 0.4561, 0.6941], ["O", 0.0154, 0.3203, 0.6902], ["Zr", 0.6523, 0.9036, 0.8708], ["O", 0.7607, 0.9184, 0.6883], ["N", 0.9834, 0.8528, 0.6863], ["Sc", 0.6777, 0.3121, 0.8825], ["O", 0.458, 0.644, 0.9087], ["O", 0.3254, 0.1427, 0.6356], ["N", 0.4583, 0.796, 0.8508], ["O", 0.5824, 0.0141, 0.7966], ["Zr", 0.3346, 0.2737, 0.8565], ["Sc", 0.005, 0.6675, 0.6629], ["O", 0.1563, 0.4656, 0.7328], ["N", 0.4667, 0.7822, 0.6772], ["Zr", 0.09, 0.7712, 0.7686], ["Sc", 0.7074, 0.6378, 0.7725], ["Sc", 0.2968, 0.7488, 0.8173], ["O", 0.2142, 0.1625, 0.6916], ["O", 0.3966, 0.5048, 0.8586], ["Sc", 0.8274, 0.4182, 0.7721], ["O", 0.6826, 0.8528, 0.6333], ["O", 0.3288, 0.3153, 0.7413], ["Zr", 0.3299, 0.4909, 0.9356], ["O", 0.2056, 0.8232, 0.9609], ["Sc", 0.3173, 0.8282, 0.7046], ["O", 0.8254, 0.6526, 0.9608], ["Zr", 0.6363, 0.9727, 0.6611], ["O", 0.6261, 0.977, 0.9081], ["Sc", 0.5634, 0.5573, 0.8875], ["O", 0.2945, 0.095, 0.8723], ["O", 0.3331, 0.1609, 0.9616], ["Zr", 0.1637, 0.2986, 0.7139], ["Sc", 0.6738, 0.4878, 0.6623], ["O", 0.2671, 0.8974, 0.7999], ["Zr", 0.1085, 0.4005, 0.8165], ["O", 0.4737, 0.4624, 0.9608], ["Zr", 0.6411, 0.2553, 0.7204], ["O", 0.9764, 0.4854, 0.9606], ["O", 0.512, 0.5141, 0.6369], ["Zr", 0.6353, 0.4067, 0.8213], ["O", 0.6631, 0.4603, 0.9115], ["O", 0.6389, 0.3297, 0.6359], ["O", 0.5132, 0.0135, 0.6343], ["O", 0.6408, 0.2666, 0.7947], ["Sc", 0.668, 0.1268, 0.935], ["O", 0.9743, 0.5797, 0.748], ["O", 0.236, 0.4271, 0.7844], ["O", 0.8195, 0.3226, 0.9139], ["Zr", 0.1583, 0.0055, 0.6631], ["Sc", 0.2975, 0.6011, 0.7607], ["O", 0.7714, 0.3642, 0.845], ["Sc", 0.4906, 0.1568, 0.6595], ["O", 0.3531, 0.6584, 0.9617], ["O", 0.998, 0.5121, 0.6352], ["O", 0.8311, 0.1618, 0.6361], ["O", 0.6325, 0.6218, 0.6905], ["Sc", 0.8109, 0.4953, 0.9405], ["O", 0.8291, 0.3089, 0.7366], ["Zr", 0.4318, 0.0876, 0.7869], ["O", 0.9088, 0.3134, 0.8021], ["Sc", 0.9964, 0.3524, 0.936], ["O", 0.1637, 0.6342, 0.7843], ["N", 0.4736, 0.1171, 0.7431], ["O", 0.1943, 0.4064, 0.6358], ["O", 0.7266, 0.8877, 0.741], ["Zr", 0.9126, 0.9104, 0.7244], ["Sc", 0.408, 0.0083, 0.8813], ["Zr", 0.9932, 0.4806, 0.7142], ["O", 0.4161, 0.2346, 0.8181], ["O", 0.5158, 0.9877, 0.9618], ["Sc", 0.3537, 0.8219, 0.9407], ["O", 0.9098, 0.7895, 0.7572], ["Sc", 0.3184, 0.3042, 0.7885], ["O", 0.3069, 0.808, 0.899], ["Zr", 0.5158, 0.4526, 0.7217], ["O", 0.2642, 0.1088, 0.7734], ["O", 0.9978, 0.9927, 0.636], ["Zr", 0.5769, 0.7601, 0.7111], ["Zr", 0.2788, 0.084, 0.7298], ["O", 0.5412, 0.3224, 0.69], ["O", 0.155, 0.3476, 0.9604], ["O", 0.7986, 0.555, 0.7978], ["Zr", 0.727, 0.1702, 0.8246], ["O", 0.4315, 0.7868, 0.7367], ["N", 0.1977, 0.8728, 0.7361], ["Zr", 0.4732, 0.2939, 0.9357], ["O", 0.0537, 0.1009, 0.7339], ["O", 0.7902, 0.0601, 0.8462], ["Sc", 0.3828, 0.5543, 0.6593], ["O", 0.6262, 0.1223, 0.6856], ["O", 0.1905, 0.2725, 0.8288], ["Sc", 0.5971, 0.8656, 0.7743], ["O", 0.653, 0.3233, 0.9613], ["N", 0.66, 0.4362, 0.7447], ["O", 0.5184, 0.1622, 0.9118], ["N", 0.6685, 0.7285, 0.8618], ["O", 0.5534, 0.3892, 0.862], ["N", 0.1774, 0.5663, 0.8426], ["Sc", 0.8304, 0.8335, 0.658], ["O", 0.8258, 0.6591, 0.6378], ["O", 0.1701, 0.4765, 0.9105], ["O", 0.1455, 0.8316, 0.6374]]}, "definitions": "The barrier for holes is the channel's valence edge less the insulator's, and that for electrons is the insulator's conduction edge less the channel's. By our own rule, the glass's valence edge passes over one filled level for every 20 anions, which in oxides usually puts it 0.2 to 0.7 eV under the highest, and with nitrogen can put it further. Its conduction edge passes over up to as many empty levels that are spread over fewer than ten atoms.", "run_times": ["r²SCAN and HSE06 on the channel's crystal (4 atoms): 11 s on 16 vCPUs (Intel Xeon).", "melt, quench and vibrations of the glass with PET-MAD, 6 runs (101 atoms): 1,483 to 1,825 s each on 4 vCPUs (AMD EPYC, Intel Xeon).", "r²SCAN relaxation of the glass in the DFT code, 6 runs (101 atoms): 149 to 513 s each on 16 vCPUs (AMD EPYC, Intel Xeon).", "levels of the glass in the DFT code, once with HSE06 and twice with dielectric-dependent PBE0, 6 runs (101 atoms): 210 to 530 s each on 16 vCPUs (AMD EPYC, Intel Xeon).", "melt and quench of the insulator on the channel with PET-MAD, 10 runs (283 atoms): 1,057 to 1,893 s each on 16 vCPUs (AMD EPYC, Intel Xeon).", "r²SCAN relaxation of the stack in the DFT code, 10 runs (373 atoms): 391 to 630 s each on 16 vCPUs (AMD EPYC, Intel Xeon)."]}